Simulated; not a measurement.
{"formula": "TiNi5Al4", "space_group": "P4/mmm", "property": "orbital make-up of the electronic states", "method": {"name": "r²SCAN, with Löwdin's projections of the states", "program": "our DFT code", "known_error": "In our tests on 61 crystals, our DFT code and VASP agreed within 0.05 eV on a centre and 1 point on a share nine times in ten, but another choice of orbitals often changes a share by 10 to 60% of itself, and typically moves a centre by 0.1 eV, or by 0.3 for an early metal's d and 0.7 for a metal's p."}, "notes": ["Our DFT code projects the states on free atoms' orbitals, made orthogonal by Löwdin's method, and our own script averages over energy, so counts and shares are approximate.", "A shell's centre is the mean energy of the middle 80% of its filled states, over all its element's atoms, and its marks are the means around their 10% and 90% points. Its count includes its share of the bonds, so a formally empty shell has one too.", "Energies are from the Fermi level, and states are counted down to −12 eV, or −17 for Ti 3d and Al 3p. A shell may have gaps between its marks, so its centre is a mean and needn't be a level. Weight in a distant band can pull a mark far out, and the centre too.", "Densities of states are of both spins, and are converged to about 5%, except beside narrow peaks and in dips. Those at the Fermi level are averaged over about 0.1 eV, so beside a steep edge they take in its tail.", "The rest of the states lies in shells that aren't named, such as most elements' outer s, or in no orbital, as between the atoms. Most metals' empty p shells aren't projected on, so their neighbours' counts and shares take in part of that weight.", "The remaining notes are on the crystal's structure and ground state.", "r²SCAN can give a metal moments that are too large, or that the real one lacks, and can choose the wrong order."], "caution": "The crystal's structure or ground state is in some doubt; see the notes after the results.", "structure": {"cell": {"a": 2.843, "c": 14.919}, "sites": [["Ti", "1a", 0, 0, 0], ["Ni", "1d", 0.5, 0.5, 0.5], ["Ni", "2h", 0.5, 0.5, 0.1136], ["Ni", "2h", 0.5, 0.5, 0.3069], ["Al", "2g", 0, 0, 0.2088], ["Al", "2g", 0, 0, 0.4034]], "relaxed_in": "r²SCAN", "starting_structure": "a calculated one from the Alexandria database"}, "values": {"filled_shells": {"Ti 3d": {"electrons_per_atom": 2.9, "centre_eV": -2.02, "lower_mark_eV": -4.0, "upper_mark_eV": -0.2}, "Ni 3d": {"electrons_per_atom": 8.9, "centre_eV": -2.42, "lower_mark_eV": -4.0, "upper_mark_eV": -1.1}, "Al 3p": {"electrons_per_atom": 2.4, "centre_eV": -4.52, "lower_mark_eV": -8.4, "upper_mark_eV": -1.3}}, "states_at_the_fermi_level_per_eV_per_atom": 0.6, "mean_states_per_eV_per_atom_in_ranges_from_the_fermi_level": {"−1.5 to 0 eV": 0.54, "−0.3 to 0 eV": 0.66, "0 to 0.3 eV": 0.52, "0 to 1.5 eV": 0.42}, "shares_at_the_fermi_level_percent": {"Ni 3d": 47, "Ti 3d": 23, "Al 3p": 17, "the rest": 13}, "states_at_the_fermi_level_per_eV_per_atom_of_its_element": {"Ti 3d": 1.38, "Ni 3d": 0.57, "Al 3p": 0.25}}, "ground_state": {"method": "r²SCAN", "program": "our DFT code", "energy_above_hull_meV_per_atom": 45, "magnetic_order": "antiferromagnetic", "kind_of_order_is_decided_in_this_method": false}, "notes_on_the_results": {"notes": ["Within 1.5 eV of the Fermi level the density of states, per eV and atom and averaged over about 0.1 eV, is highest (0.69) at −0.55 eV. It stays above half of that from −1.23 to +1.13 eV. Within 1.5 eV of the Fermi level it is lowest (0.25) at the upper end of that range.", "The remaining notes are on the crystal's structure and ground state.", "The magnetic order is undecided, since the lowest states are too close to rank with confidence."]}, "run_times": {"this_property": ["Our DFT code, r²SCAN single point with density of states (20 atoms, 432 k-points, 1,587-point k-mesh for the density of states, spin-polarised): 2.4 min on 16 vCPUs (AMD EPYC)."]}}